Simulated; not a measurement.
{"formula": "AgCuZnSiTe4", "space_group": "I-4", "property": "point defect", "of": {"defect": "Ag vacancy"}, "method": {"name": "DD-RSH-CAM supercell at one k-point, with the atoms held where r²SCAN+rVV10 left them after a search in PBEsol, and corrected for its size", "program": "VASP 6.6.1, with our DFT code for the band gap and the permittivities, and pydefect 0.10.1 for the correction", "known_error": "This sort of defect wasn't checked systematically, but donors' levels deeper than 0.1 eV were 0.4 eV from measured ones on average, and anion vacancies' 0.2 eV."}, "notes": ["Those differ slightly, which adds to the error of any difference between the runs, and can by itself fail a check.", "A shallow level's depth isn't the hybrid's own, since the model takes its mass and permittivity from the study in r²SCAN.", "The remaining notes are on the crystal's structure and ground state.", "The ground state's two gaps alone don't show whether spin–orbit coupling has inverted the bands.", "r²SCAN+rVV10 puts Cu's and Ag's filled d levels too high, so such a compound's gap is typically 0.6 to 1.1 eV too narrow, and can close.", "With spin–orbit coupling a gap in r²SCAN+rVV10 is usually too narrow, unless the bands are inverted, so it needn't be nearer the real one than the gap without."], "caution": "Some of these results are doubtful; see the notes after them.", "values": {"host_band_gap_eV": 1.17, "stable_charges": [0, -1], "transition_levels": [{"charges": "0/-1", "above_valence_band_eV": 0.04, "below_conduction_band_eV": 1.13, "kind": "shallow acceptor"}]}, "structure": {"cell": {"a": 6.038, "c": 12.176}, "sites": [["Ag", "2a", 0, 0, 0], ["Cu", "2b", 0, 0, 0.5], ["Zn", "2c", 0, 0.5, 0.25], ["Si", "2d", 0, 0.5, 0.75], ["Te", "8g", 0.228, 0.2461, 0.6266]], "relaxed_in": "r²SCAN+rVV10", "starting_structure": "a calculated one from the Open Quantum Materials Database"}, "ground_state": {"method": "r²SCAN+rVV10", "program": "our DFT code", "energy_above_hull_meV_per_atom": 28, "magnetic_order": "none"}, "notes_on_the_results": {"notes": ["Charges from +1 to −1 were calculated, in a supercell of 48 atoms whose images lie 11.3 Å apart. There, at one mean-value k-point, away from Γ, VASP relaxed six defect structures with PBEsol, and then, with r²SCAN+rVV10, the best at each charge that the defect held. A relaxation stops, often at its first step in the second functional, once it is predicted to gain under 4 meV more in the first or 8 meV in the second, and that gain is counted. One that runs out of steps may have up to 50 meV left. The size correction (after Kumagai and Oba) uses a static permittivity of 11.1 to 11.9 by axis, from our DFT code's perturbation theory with r²SCAN. That functional gives this crystal a direct gap of only 0.48 eV, so the permittivity is a rough one, from a coarse k-mesh that avoids the points of high symmetry.", "VASP then ran DD-RSH-CAM on two of the defect's structures and on the perfect cell, with the atoms held. Those are the states that were stable in r²SCAN or might become so, and the hybrid hasn't tested any other charge. The valence-band top is the perfect cell's highest level, moved by r²SCAN's step from its k-point to the true top, and the gap of 1.2 eV is DD-RSH-CAM's by our DFT code. These values leave out spin–orbit coupling, which narrows the ground state's gap by 0.17 eV. DD-RSH-CAM's share of exact exchange falls from 100% at short range to 9% at long range, which is the inverse of the crystal's electronic permittivity, and is half way between at 0.4 Å. In our tests DD-RSH-CAM gives Cu₂O its measured gap, but makes those of CuCl, CuBr and CuI 0.5 to 0.8 eV too wide.", "As the Fermi level rises through the gap, the defect's charge goes from 0 to −1. (0/−1) is shallow: no deeper state of its hole was found, and a hydrogen-like model with a calculated band mass of 0.4 free-electron masses binds it by roughly 0.04 eV. No positive state was found to be stable in the gap.", "Counting from the valence-band top, the study from r²SCAN+rVV10's energies, in HSE06's gap of 1.0 eV, has (0/−1) shallow, about 0.04 eV from the valence-band top by a hydrogen-like model.", "At a charge of −1, its 4 nearest Te (at first 2.72 Å away) move about 0.25 Å inwards."]}, "run_times": {"this_property": ["Our DFT code, r²SCAN DFPT permittivity and Born charges with their ground state (8 atoms, 200 k-points, further k-points of its own for the field's response): 10 min on 16 vCPUs (Intel Xeon).", "Our DFT code, RPA@r²SCAN dielectric matrix at one q-point with its ground state (8 atoms, 4 k-points, 926 empty bands, 150 eV screening cutoff): 18 s on 16 vCPUs (AMD EPYC).", "Our DFT code, DD-RSH-CAM single point (8 atoms, 75 k-points): 75 s on 16 vCPUs (AMD EPYC).", "Our DFT code, DD-RSH-CAM's screened stand-in single point with band energies (8 atoms, 75 k-points, bands at 2 k-points): 1.7 min on 16 vCPUs (AMD EPYC).", "Our DFT code, r²SCAN single point, 2 runs (8 atoms): 7 s (4×4×4 k-mesh) and 31 s (200 k-points) on 4 vCPUs (Intel Xeon).", "Our DFT code, r²SCAN single point with band energies, 3 runs (8 atoms): from 6 s (5×5×5 k-mesh, bands at 3 k-points) to 46 s (5×5×5 k-mesh, bands at 97 k-points) on 4 vCPUs, summing to 63 s.", "Our DFT code, HSE06 single point with band energies (8 atoms, 75 k-points, bands at 2 k-points): 2.1 min on 16 vCPUs (AMD EPYC).", "Our DFT code, HSE06 single point (8 atoms, 75 k-points): 58 s on 16 vCPUs (AMD EPYC).", "Our DFT code, r²SCAN DFPT permittivity and Born charges with their ground state (8 atoms, 4×4×4 k-mesh): 3.7 min on 16 vCPUs (AMD EPYC).", "Our DFT code, r²SCAN DFPT Γ-point phonons with their ground state (8 atoms, 4×4×4 k-mesh): 13 min on 16 vCPUs (AMD EPYC).", "pydefect, finite-size charge corrections, 6 runs: 2 to 3 s each on 4 vCPUs (AMD EPYC), summing to 13 s.", "Its runs, timed or not, include those on the perfect crystal, and the semilocal search for the defect's structures."]}}